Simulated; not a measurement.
{"formula": "La5CoSn2", "space_group": "Pbam", "property": "relaxed structure and formation energy", "method": {"name": "r²SCAN", "program": "dft", "known_error": "On magnetic metals in our tests, it missed measured formation enthalpies by 0.08 eV per atom and volumes by 2% on average. Its competing phases and elements may have used any of our builds. Put on one zero, their energies agreed within 0.13 meV per atom in nine of ten, but about one magnetic run in fifty ended in another state."}, "notes": ["A learned potential took the relaxation's first steps, and DFT finished it. No distortion of lower symmetry was looked for, except any that an order of spins or orbitals brings, so the crystal may be unstable against one.", "The values with spin–orbit coupling rest on a further run, with no atom moved and the spins started along c. All the others leave it out.", "The hull is built from a list of measured and predicted phases of these elements, in the same method. Most of those were relaxed by a learned potential and then loosely by DFT, which in a few left the potential's cell as it was.", "In our tests the cohesive energies of 22 transition metals missed by 0.4 eV per atom on average, and a compound carries its elements' errors in proportion.", "The states at the Fermi level are averaged over about 0.1 eV.", "A label such as La1 counts that element's sites, in the structure's order.", "The formation energy is relative to double hcp La, ferromagnetic fcc Co (lower in r²SCAN than its usual form) and grey Sn.", "r²SCAN puts the magnetic metals Cr, Fe and Co too low in energy beside many of their compounds, so one that has been made can seem unstable, most of all where that element is among its competing phases. In our tests, the formation energies of CoSb, Co₂P, Zr₂Co, HfCo₂, FeGe, FeSi and Cr₃Si lay about 0.1 to 0.2 eV per atom above measured ones, but those of Pt's alloys with Cr or Fe (CrPt₃, FePt, FePt₃ and Fe₃Pt) lay about as far below. r²SCAN puts grey tin, the reference for Sn, about 0.1 eV per atom too far below white tin, the metal (against the real difference in Mehl et al., arXiv:2010.07168). So a metal's formation energy can be about 0.1 eV too high for each Sn atom, as our fit to measured intermetallics also finds, with a wide scatter. That changes its energy above the hull only where elemental Sn is a competing phase.", "r²SCAN can give a metal moments that are too large, or that the real one lacks, and can choose the wrong order."], "values": {"formation_energy_eV_per_atom": -0.595, "energy_above_hull_meV_per_atom": 0, "cohesive_energy_eV_per_atom": 4.46, "band_gap_eV": 0.0, "states_at_fermi_level_per_eV_per_atom": 0.45, "unenhanced_sommerfeld_coefficient_mJ_per_K2_per_mol_of_atoms": 1.05, "density_g_per_cm3": 6.48, "volume_Å3_per_atom": 31.75, "magnetic_order": "antiferromagnetic", "kind_of_order_is_decided_in_this_method": true, "net_moment_μB_per_formula_unit": 0.0, "formation_energy_with_spin_orbit_eV_per_atom": -0.598, "band_gap_with_spin_orbit_eV": 0.0, "states_at_fermi_level_with_spin_orbit_per_eV_per_atom": 0.45, "dimensions_of_bonding": 3, "is_polar": false, "nearest_neighbours_Å": {"La–Co": 2.55, "La–Sn": 3.31}, "neighbours": {"La1": "4 Sn at 3.31 Å and 8 La (4 at 3.63, 2 at 3.99 and 2 at 4.01 Å)", "La2": "1 Co at 2.55 Å, 4 Sn (2 at 3.45 and 2 at 3.47 Å) and 6 La at 3.87 to 4.05 Å", "La3": "2 Co at 3.03 Å (106° apart), 3 Sn (1 at 3.40, 1 at 3.48 and 1 at 3.57 Å) and 5 La (2 at 3.63, 1 at 3.66 and 2 at 3.87 Å)", "Co": "6 La (2 at 2.55 and 4 at 3.03 Å, the nearest two 180° apart) [octahedron, uneven bonds, angles 74 to 106°]", "Sn": "9 La at 3.31 to 3.57 Å"}, "lowest_mixture_of_other_formulas": [{"formula": "La6CoSn2", "space_group": "Fm-3m", "share_of_atoms": 0.45, "formation_energy_eV_per_atom": -0.518, "structure_is_from": "Alexandria"}, {"formula": "La5Sn3", "space_group": "P6_3/mcm", "share_of_atoms": 0.4, "formation_energy_eV_per_atom": -0.832, "structure_is_from": "the Materials Project"}, {"formula": "LaCo", "space_group": "P6_3/mmc", "share_of_atoms": 0.15, "formation_energy_eV_per_atom": -0.07, "structure_is_from": "our own calculations"}], "energy_above_that_mixture_meV_per_atom": -18}, "structure": {"cell": {"a": 8.409, "b": 12.485, "c": 4.838}, "sites": [["La", "2a", 0, 0, 0], ["La", "4g", 0.1163, 0.3116, 0], ["La", "4h", 0.194, 0.5661, 0.5], ["Co", "2c", 0, 0.5, 0], ["Sn", "4h", 0.089, 0.8287, 0.5]], "relaxed_in": "r²SCAN", "before_relaxation": {"source": "a guess, made by putting other elements into another crystal's structure, and relaxing or resizing it with learned potentials", "space_group": "Pbam", "cell": {"a": 8.27, "b": 12.487, "c": 4.841}, "sites": [["La", "2a", 0, 0, 0], ["La", "4g", 0.1217, 0.3116, 0], ["La", "4h", 0.1892, 0.5644, 0.5], ["Co", "2c", 0, 0.5, 0], ["Sn", "4h", 0.0817, 0.8281, 0.5]]}}, "notes_on_the_results": {"notes": ["No other structure of this formula was found to lie lower.", "The relaxed crystal is itself among the listed phases, one built by analogy with a form of La₅Sn₂Ge."]}, "run_times": {"relaxation_and_ground_state": ["The learned potential PET-OMat, first guess at the structure, which DFT may not use (16 atoms): 11 s on 4 vCPUs (AMD EPYC).", "r²SCAN single point, 2 runs (16 atoms): 30 s (96 k-points, light settings) and 67 s (24 k-points, spin-polarised) on 4 vCPUs (AMD EPYC).", "r²SCAN single point, 11 runs (spin-polarised): from 28 s (16 atoms, 96 k-points, light settings) to 3.9 min (32 atoms, 80 k-points) on 16 vCPUs, summing to 14 min.", "r²SCAN relaxation, 2 runs (spin-polarised): 1.9 min (16 atoms, 96 k-points, 6 steps) and 2.7 min (32 atoms, 48 k-points, 5 steps) on 16 vCPUs (AMD EPYC).", "r²SCAN single point with band energies (32 atoms, 80 k-points, bands at 77 k-points, spin-polarised): 6.9 min on 16 vCPUs (AMD EPYC).", "r²SCAN single point with density of states (32 atoms, 24 k-points, 192-point k-mesh for the density of states, spin-polarised): 3.0 min on 16 vCPUs (AMD EPYC).", "r²SCAN+SOC single point with density of states (32 atoms, 24 k-points, 192-point k-mesh for the density of states): 13 min on 16 vCPUs (AMD EPYC).", "Together these used 11 vCPU-hours."]}}